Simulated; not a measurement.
{"formula": "CePt2GaSi", "space_group": "P4/nmm", "property": "orbital make-up of the electronic states", "method": {"name": "r²SCAN, with Löwdin's projections of the states", "program": "our DFT code", "known_error": "In our tests on 61 crystals, our DFT code and VASP agreed within 0.05 eV on a centre and 1 point on a share nine times in ten, but another choice of orbitals often changes a share by 10 to 60% of itself, and typically moves a centre by 0.1 eV, or by 0.3 for an early metal's d and 0.7 for a metal's p."}, "notes": ["Our DFT code projects the states on free atoms' orbitals, made orthogonal by Löwdin's method, and our own script averages over energy, so counts and shares are approximate.", "A shell's centre is the mean energy of the middle 80% of its filled states, over all its element's atoms, and its marks are the means around their 10% and 90% points. Its count includes its share of the bonds, so a formally empty shell has one too.", "Energies are from the Fermi level, and states are counted down to −12 eV, or −17 for Ce 5d, Ga 4s, Ga 4p and Si 3p. A shell may have gaps between its marks, so its centre is a mean and needn't be a level. Weight in a distant band can pull a mark far out, and the centre too.", "Densities of states are of both spins, and are converged to about 5%, except beside narrow peaks and in dips. Those at the Fermi level are averaged over about 0.1 eV, so beside a steep edge they take in its tail.", "The rest of the states lies in shells that aren't named, such as most elements' outer s, or in no orbital, as between the atoms. Most metals' empty p shells aren't projected on, so their neighbours' counts and shares take in part of that weight.", "The d shell of Ce is wide enough to take in part of the neighbours' states, so its weight in the filled states and at the Fermi level can be too high.", "These states are calculated without spin–orbit coupling, which would split Ce 4f and Pt 5d.", "The remaining notes are on the crystal's structure and ground state.", "r²SCAN leaves the 4f electron of trivalent Ce at the Fermi level, which can make an insulator a metal. A partly filled 4f shell has several states in r²SCAN, and a calculation can end in one that is up to 0.1 eV per atom above the lowest.", "r²SCAN can give a metal moments that are too large, or that the real one lacks, and can choose the wrong order."], "caution": "The crystal's structure or ground state is in some doubt; see the notes after the results.", "values": {"filled_shells": {"Ce 5d": {"electrons_per_atom": 2.2, "centre_eV": -2.84, "lower_mark_eV": -7.6, "upper_mark_eV": -0.3}, "Ce 4f": {"electrons_per_atom": 1.1, "centre_eV": -0.44, "lower_mark_eV": -2.3, "upper_mark_eV": -0.1}, "Pt 5d": {"electrons_per_atom": 8.9, "centre_eV": -4.02, "lower_mark_eV": -5.9, "upper_mark_eV": -2.1}, "Ga 4s": {"electrons_per_atom": 1.1, "centre_eV": -6.69, "lower_mark_eV": -9.2, "upper_mark_eV": -1.8}, "Ga 4p": {"electrons_per_atom": 2.1, "centre_eV": -3.24, "lower_mark_eV": -7.4, "upper_mark_eV": -0.4}, "Si 3p": {"electrons_per_atom": 2.8, "centre_eV": -4.14, "lower_mark_eV": -6.5, "upper_mark_eV": -0.6}}, "states_at_the_fermi_level_per_eV_per_atom": 0.61, "mean_states_per_eV_per_atom_in_ranges_from_the_fermi_level": {"−1.5 to 0 eV": 0.63, "−0.3 to 0 eV": 0.82, "0 to 0.3 eV": 0.61, "0 to 1.5 eV": 1.54}, "shares_at_the_fermi_level_percent": {"Ce 4f": 28, "Ce 5d": 20, "Pt 5d": 19, "Si 3p": 13, "Ga 4p": 12, "Ga 4s": 1, "the rest": 7}, "states_at_the_fermi_level_per_eV_per_atom_of_its_element": {"Ce 5d": 0.6, "Ce 4f": 0.87, "Pt 5d": 0.3, "Ga 4s": 0.023, "Ga 4p": 0.36, "Si 3p": 0.39}}, "structure": {"origin_choice": 2, "cell": {"a": 4.266, "c": 10.11}, "sites": [["Ce", "2c", 0.25, 0.25, 0.2523], ["Pt", "2a", 0.75, 0.25, 0], ["Pt", "2c", 0.25, 0.25, 0.6418], ["Ga", "2b", 0.75, 0.25, 0.5], ["Si", "2c", 0.25, 0.25, 0.875]], "relaxed_in": "r²SCAN", "starting_structure": "a calculated one from the Open Quantum Materials Database"}, "ground_state": {"method": "r²SCAN", "program": "our DFT code", "energy_above_hull_meV_per_atom": 0, "magnetic_order": "antiferromagnetic", "kind_of_order_is_decided_in_this_method": false}, "notes_on_the_results": {"notes": ["Within 1.5 eV of the Fermi level the density of states, per eV and atom and averaged over about 0.1 eV, is highest (4.80) at +1.45 eV. Within 1.5 eV of the Fermi level it is lowest (0.29) at −1.30 eV.", "The remaining notes are on the crystal's structure and ground state.", "The magnetic order is undecided, since the lowest states are too close to rank with confidence."]}, "run_times": {"this_property": ["Our DFT code, r²SCAN single point with density of states (20 atoms, 128 k-points, 896-point k-mesh for the density of states, spin-polarised): 2.0 min on 16 vCPUs (AMD EPYC)."]}}